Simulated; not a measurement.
{"formula": "SrNi2Sn2", "space_group": "C2/m", "property": "Bader charges", "method": {"name": "r²SCAN, with Bader's analysis of the density", "program": "our DFT code", "known_error": "In our tests on over 100 crystals, our DFT code's and VASP's mean charges of an element differed by 0.01 e in the median, and by about 0.3 e at most, in perchlorates, where our DFT code's match a calculation with all the electrons."}, "notes": ["A Bader charge is not an oxidation state: in a salt it's usually smaller, and in an alloy it also counts how the atoms share the space.", "Our own script averages the atoms' charges, and gives any maximum of the density on a bond between two like atoms of a non-metal or metalloid to those atoms.", "Electrons between the atoms, as in an electride, count as an atom's unless the density has a maximum there.", "The values leave out spin–orbit coupling."], "values": {"mean_charges_e": {"Sr": 1.4, "Ni": -0.5, "Sn": -0.2}, "mean_basin_volumes_Å3": {"Sr": 19.4, "Ni": 17.3, "Sn": 26.8}}, "structure": {"cell": {"a": 6.282, "b": 6.499, "c": 5.909, "beta": 116.96}, "sites": [["Sr", "2a", 0, 0, 0], ["Ni", "4h", 0, 0.2002, 0.5], ["Sn", "4i", 0.3825, 0, 0.7015]], "relaxed_in": "r²SCAN", "starting_structure": "a calculated one from the Alexandria database"}, "ground_state": {"method": "r²SCAN", "program": "our DFT code", "energy_above_hull_meV_per_atom": 20, "magnetic_order": "none"}, "run_times": {"this_property": ["Our DFT code, r²SCAN single point with Bader charges (5 atoms, 896 k-points): 32 s on 4 vCPUs (AMD EPYC)."]}}